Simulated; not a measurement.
{"formula": "Tl3CuMn2Cl8", "space_group": "P-3m1", "property": "electric field gradients and quadrupole couplings", "method": {"name": "r²SCAN+U+rVV10 (U = 1.7 eV on Mn)", "program": "dft", "known_error": "In our tests on 74 crystals, none a known magnet or with a U, 83 quadrupole couplings lay typically 10% from the measured ones, but small ones can be far off, and in four salts with nearly degenerate d orbitals Fe's Mössbauer splittings were mostly 1.6 to 3 times too large."}, "notes": ["The gradients are for atoms at rest. Vzz is the tensor's principal value of largest size. A coupling is the size of eQVzz/h, for the isotope's tabulated quadrupole moment Q (Stone, IAEA, INDC(NDS)-0833, 2021). A site's number counts its element's sites in the structure's order.", "Spin–orbit coupling is left out, which can move the gradients at and beside Tl. In our tests it moved some heavy elements' by next to nothing, and Bi's in Bi₂Se₃ by over half.", "We haven't compared a gradient at Tl1 and Tl2 with measurement, so the known error doesn't cover it.", "The gradients are those of the magnetic state, whose order, uneven filling of the orbitals or slight distortion can give a site a gradient or an asymmetry that the structure's symmetry forbids. Where it makes a site's atoms differ, the largest is given. An NQR line leaves out the hyperfine field of that order, which would split it.", "The remaining notes are on the crystal's structure and ground state.", "r²SCAN binds monovalent Cu in halides too weakly against divalent Cu and the metal, by 0.3 to 0.5 eV for each Cu atom in our tests against measurement. So it makes the real CuCl, CuBr and CuI unstable, and halides with less Cu too stable.", "In our tests on five chlorides and bromides, the gap in r²SCAN with a U was up to 1.5 eV too narrow.", "With spin–orbit coupling a gap in r²SCAN+U+rVV10 is usually too narrow, so it needn't be nearer the real one than the gap without.", "r²SCAN+U+rVV10 can choose the wrong magnetic order, or give one to a crystal that really has none."], "caution": "The crystal's structure or ground state is in some doubt; see the notes after the results.", "structure": {"cell": {"a": 6.969, "c": 8.931}, "sites": [["Tl", "1a", 0, 0, 0], ["Tl", "2d", "1/3", "2/3", 0.3903], ["Cu", "1b", 0, 0, 0.5], ["Mn", "2d", "1/3", "2/3", 0.7996], ["Cl", "2d", "1/3", "2/3", 0.0575], ["Cl", "6i", 0.1586, 0.8414, 0.6803]], "relaxed_in": "r²SCAN+U+rVV10 (U = 1.7 eV on Mn)", "starting_structure": "a calculated one from the Alexandria database"}, "values": {"sites": {"Tl1": {"Vzz_1e21_V_per_m2": -8.57, "asymmetry": 0.0}, "Tl2": {"Vzz_1e21_V_per_m2": -9.2, "asymmetry": 0.0}, "Cu": {"Vzz_1e21_V_per_m2": -0.88, "asymmetry": 0.02, "Vzz_axis": "along c", "isotope": "63Cu", "quadrupole_coupling_size_MHz": 4.7, "highest_NQR_line_MHz": 2.35}, "Mn": {"Vzz_1e21_V_per_m2": -3.37, "asymmetry": 0.0, "isotope": "55Mn", "quadrupole_coupling_size_MHz": 26.9, "highest_NQR_line_MHz": 8.07}, "Cl1": {"Vzz_1e21_V_per_m2": 8.05, "asymmetry": 0.0, "isotope": "35Cl", "quadrupole_coupling_size_MHz": 15.9, "highest_NQR_line_MHz": 7.96}, "Cl2": {"Vzz_1e21_V_per_m2": 8.05, "asymmetry": 0.17, "isotope": "35Cl", "quadrupole_coupling_size_MHz": 15.9, "highest_NQR_line_MHz": 7.98}}}, "ground_state": {"method": "r²SCAN+U+rVV10", "program": "dft", "energy_above_hull_meV_per_atom": 106, "magnetic_order": "antiferromagnetic"}, "notes_on_the_results": {"notes": ["By Löwdin's projections, Cu's d orbitals hold 9.90 electrons, and dxy + dx²−y² − (dxz + dyz)/2 − dz² is +0.01, with z along the axis of Vzz. These counts move charge from anions to cations, so they compare only between sites with like neighbours, and to about 0.03 electron. A positive imbalance makes Vzz more positive, but uneven p orbitals, which aren't counted, often outweigh it.", "The remaining notes are on the crystal's structure and ground state.", "The ground state's band edges weren't searched for again with spin–orbit coupling, so its gap with that may be too wide."]}, "run_times": {"this_property": ["r²SCAN+U+rVV10 single point with electric field gradients (28 atoms, 72 k-points, spin-polarised): 2.1 min on 16 vCPUs (Intel Xeon).", "r²SCAN+U+rVV10 single point (28 atoms, 72 k-points, spin-polarised): 1.7 min on 16 vCPUs (Intel Xeon).", "Together these used 61 vCPU-minutes."]}}